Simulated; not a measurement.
{"formula": "CrMn3Ga2C2", "space_group": "P3m1", "property": "Bader charges", "method": {"name": "r²SCAN, with Bader's analysis of the density", "program": "our DFT code", "known_error": "In our tests on over 100 crystals, our DFT code's and VASP's mean charges of an element differed by 0.01 e in the median, and by about 0.3 e at most, in perchlorates, where our DFT code's match a calculation with all the electrons."}, "notes": ["Sites are numbered by element in the order of the structure's list, and are given only where an element's atoms differ by 0.05 e or more.", "A Bader charge is not an oxidation state: in a salt it's usually smaller, and in an alloy it also counts how the atoms share the space.", "Our own script averages the atoms' charges, and gives any maximum of the density on a bond between two like atoms of a non-metal or metalloid to those atoms.", "Electrons between the atoms, as in an electride, count as an atom's unless the density has a maximum there.", "The remaining notes are on the crystal's structure and ground state.", "r²SCAN puts the magnetic metals Cr, Fe and Co too low in energy beside many of their compounds, so one that has been made can seem unstable, most of all where that element is among its competing phases.", "r²SCAN can give a metal moments that are too large, or that the real one lacks, and can choose the wrong order."], "values": {"mean_charges_e": {"Cr": 1.0, "Mn": 0.83, "Ga": -0.33, "C": -1.41}, "charges_of_unlike_sites_e": {"C1": -1.37, "C2": -1.46}, "mean_basin_volumes_Å3": {"Cr": 9.5, "Mn": 9.9, "Ga": 16.5, "C": 9.6}}, "structure": {"cell": {"a": 2.904, "c": 12.531}, "sites": [["Cr", "1a", 0, 0, 0], ["Mn", "1a", 0, 0, 0.3288], ["Mn", "1b", "1/3", "2/3", 0.4989], ["Mn", "1b", "1/3", "2/3", 0.827], ["Ga", "1a", 0, 0, 0.6632], ["Ga", "1b", "1/3", "2/3", 0.1638], ["C", "1c", "2/3", "1/3", 0.4132], ["C", "1c", "2/3", "1/3", 0.9156]], "relaxed_in": "r²SCAN", "starting_structure": "a calculated one from the Open Quantum Materials Database"}, "ground_state": {"method": "r²SCAN", "program": "our DFT code", "energy_above_hull_meV_per_atom": 7, "magnetic_order": "antiferromagnetic"}, "run_times": {"this_property": ["Our DFT code, r²SCAN single point with Bader charges (16 atoms, 578 k-points, spin-polarised): 40 s on 16 vCPUs (AMD EPYC)."]}}